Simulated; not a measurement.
{"formula": "Zn3BeS4", "space_group": "I-42m", "property": "infrared spectrum", "method": {"name": "r²SCAN, from the harmonic vibrations at Γ and the Born charges", "program": "dft", "known_error": "In our tests of r²SCAN on 200 measured infrared and Raman lines of 41 crystals, half of the frequencies were within 1.6% and nine in ten within 7%, soft ones worst, but no intensity was compared with a measurement."}, "notes": ["By symmetry, the optical modes are 2A1 + 2B1, seen in Raman spectra alone; 4B2 + 6E, seen in both Raman and infrared spectra; and A2, seen in neither.", "The lines are at their harmonic, transverse frequencies. Stability away from Γ wasn't calculated. Only some are described one by one, mostly the strongest. Intensities are areas, averaged over directions and for a mole of the formula as it's written. A relative one has the largest as 100. Brackets give the direction of the field that is absorbed. Only the main shares of the kinetic energy are given. A line with no motion named may still stretch bonds.", "The remaining notes are on the crystal's structure and ground state.", "The gap in r²SCAN is typically 20 to 30% too narrow, by our tests."], "structure": {"cell": {"a": 5.262, "c": 10.485}, "sites": [["Zn", "2a", 0, 0, 0], ["Zn", "4d", 0, 0.5, 0.25], ["Be", "2b", 0, 0, 0.5], ["S", "8i", 0.2328, 0.2328, 0.3821]], "relaxed_in": "r²SCAN", "starting_structure": "a calculated one from the Alexandria database"}, "values": {"infrared_active_lines": 10, "strongest_line_cm-1": 498, "its_intensity_km_per_mol": 1084, "total_intensity_km_per_mol": 2887, "highest_polar_longitudinal_frequency_cm-1": 551, "lines": [{"frequency_cm-1": 105, "symmetry": "E (⊥ c)", "relative_intensity": 0, "raman_active": true, "kinetic_energy": "Zn 82%, S 18%"}, {"frequency_cm-1": 246, "symmetry": "E (⊥ c)", "relative_intensity": 51, "raman_active": true, "kinetic_energy": "S 47%, Zn 47%"}, {"frequency_cm-1": 261, "symmetry": "B2 (∥ c)", "relative_intensity": 33, "raman_active": true, "kinetic_energy": "Zn 51%, S 46%"}, {"frequency_cm-1": 311, "symmetry": "E (⊥ c)", "relative_intensity": 2, "raman_active": true, "kinetic_energy": "S 83%, Zn 17%"}, {"frequency_cm-1": 314, "symmetry": "E (⊥ c)", "relative_intensity": 23, "raman_active": true, "kinetic_energy": "S 85%"}, {"frequency_cm-1": 318, "symmetry": "B2 (∥ c)", "relative_intensity": 7, "raman_active": true, "kinetic_energy": "S 88%"}, {"frequency_cm-1": 498, "symmetry": "E (⊥ c)", "relative_intensity": 100, "raman_active": true, "kinetic_energy": "Be 88%", "motion": "stretches Be–S"}, {"frequency_cm-1": 515, "symmetry": "B2 (∥ c)", "relative_intensity": 47, "raman_active": true, "kinetic_energy": "Be 87%", "motion": "stretches Be–S"}], "all_absorbing_lines_cm-1": [105, 140, 148, 246, 261, 311, 314, 318, 498, 515], "their_relative_intensities": [0, 1, 2, 51, 33, 2, 23, 7, 100, 47]}, "ground_state": {"method": "r²SCAN", "program": "dft", "energy_above_hull_meV_per_atom": 12, "magnetic_order": "none"}, "notes_on_the_results": {"notes": ["The Born charges, as means over directions and each element's atoms, are 1.96 for Zn, 1.78 for Be and −1.92 for S."]}, "run_times": {"this_property": ["r²SCAN DFPT Γ-point phonons, permittivity and Born charges with their ground state (8 atoms, 75 k-points, 144-point k-mesh for the field's response in a reduced basis): 4.8 min on 4 vCPUs (Intel Xeon)."]}}